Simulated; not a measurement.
{"film": "amorphous In–Ga oxide (In:Ga = 1:2)", "defect": "an oxygen vacancy", "method": "Plane-wave PAW DFT in VASP 6.6.1, with the potentials In_d, Ga_d_GW, Zn, O and H, at 450 eV, in a periodic amorphous cell of about 72 metal atoms, made self-consistent at the one k-point (¼, ¼, ¼). Each run begins with a rough one in PBEsol, which in a charged cell gives a BRMIX warning, as it starts from neutral atoms. Every run is a single point at a structure that r²SCAN relaxed in our DFT code, in a cell that a learned potential had quenched. A defect's structure is a minimum from a search about one site. It needn't be the lowest there, nor its charge the stable one. The cell has one defect for about 100 O, and a uniform background cancels any charge. Its O are matched to the perfect film's by the least movement, which also names any vacant site, and a distance from the defect is from the nearest of that site and its H. r²SCAN and LAK are meta-GGAs, and HSE06 is a screened hybrid. A shift is a core electron's binding energy, as XPS sees it, less its element's mean in the perfect cell. An initial-state shift has no hole, and is that of the depth of r²SCAN's 1s level, for the metals too. A shift with the hole comes from the cost in total energy of taking an electron from one atom's O 1s, In 3d, Ga 2p or Zn 2p shell and out of the cell, while the valence electrons relax, without spin, and the atoms and the other core electrons are held. That cost less the 1s level's depth is set against its mean over eight O, or two atoms of that metal, drawn at random from the perfect cell, and the difference is added to the initial-state shift. A defect's cell is aligned with the perfect one on the levels of the half of the atoms that lie furthest from the defect. The atoms described are any hydroxyl's O, the nearest metal to any H on metal and, where electrons are trapped, the nearby metal or pair of metals whose spheres gain most s electrons in r²SCAN. Beside an H, those must also match the metals that hold the electrons in our DFT code. If that leaves no O or no metal, the most changed one is added, which is that within 4 Å whose 1s level the defect moves most, up or down. In, Ga and Zn count as bonded to O within 2.65, 2.35 and 2.5 Å, and to H within 2.45, 2.2 and 2.25, and H to O within 1.3.", "film's_making": "The film is modelled by 8 cubic, periodic and stoichiometric cells of 180 atoms, with no surface and no hydrogen of their own. A learned potential cooled each from a melt, at 10 K/ps from 1,900 to 700 K, at no pressure. r²SCAN relaxed the cells to zero pressure, though a cube keeps a shear stress of about 1 GPa, and aged them: it put a vacancy (neutral, and +2) or a proton at each O, or a hydride beside each metal atom, relaxed, undid that and relaxed again, and kept any form that was over 0.04 eV lower with no O–O or metal–metal bond. A wider search can still find lower ones. A sputtered or ALD film isn't made so, and its structure may differ.", "known_errors": "An initial-state shift can have the wrong sign beside a defect: in our first 450 or so defects, r²SCAN's hole added 0.4 to 1.0 eV at a hydroxyl, and took 0.3 to 1.0 eV from a metal with trapped electrons, 0.2 ± 0.1 from a hydride's metal and 0.1 ± 0.2 from an O beside a vacancy. Beside a charged defect that was alone, with no free carriers, the shifts would be roughly 0.2 eV higher for each positive charge and lower for each negative one, which can be 100% of them, and that isn't added. The few drawn atoms leave the zero of the shifts with a hole unsure by about 0.04 eV, or 8% of a shift of 0.5 eV. In five defects' cells, a cutoff of 600 eV or four k-points moved r²SCAN's shifts by at most 0.01 eV, or 2% of their mean size. Between gases, such shifts were within about 5% of those of PySCF with all electrons, though each metal had only two or three gases. No larger cell was tried, and no second code has repeated a film.", "lab_check": "Against hydroxyls' measured O 1s shifts in eight crystalline hydroxides and oxyhydroxides, r²SCAN's were 14% (0.16 eV) off on average, mostly too small, which passes our bar of 25%. LAK's and HSE06's were 12% off. In amorphous InGaZnO₄, ZnGa₂O₄ and ZnAl₂O₄, seven separations of O 1s from a metal's line, less the same in that metal's own oxide, were 92% (0.23 eV) off in r²SCAN, which misses that bar, though the sources themselves scatter by 0.1 to 0.3 eV. The shifts of metal–metal bonds in GaSe and InSe had the right sign and were 33% too small, but are too few for a test. No shift at a vacancy or a hydride was checked.", "series": "XPS shifts: oxygen vacancies in amorphous In–Ga oxide (In:Ga = 1:2)", "cell": {"name": "cell 2, site 159", "atoms_with_no_defect": "In24 Ga48 O108", "side_Å": 13.1, "film's_density_g/cm³": 5.82}, "charge": "+2", "metals_about_the_vacant_site_in_the_perfect_film": "In4", "atoms_within_4_Å_of_the_defect_or_described_below,_by_their_numbers_in_this_cell,_xyz_in_Å": "the vacant site: 0.00 0.00 0.00; O 75: 0.06 1.20 -1.36; O 79: -1.69 0.88 0.59; In 22: -1.57 -0.08 -1.25; In 20: 0.03 2.09 0.62; In 17: 1.56 0.02 -1.98; O 138: 2.06 -0.47 1.51; O 104: -0.20 -1.67 -2.17; O 146: -2.28 -1.99 -0.69; O 96: 2.85 1.22 -0.72; Ga 43: 2.41 -2.06 0.61; O 133: -0.97 -1.33 2.80; O 142: 0.86 -3.06 0.95; O 82: 2.69 -1.69 -1.24; O 100: 1.65 2.48 1.77; In 15: 1.00 -0.93 3.27; In 6: -1.20 -3.07 1.73; Ga 26: -2.81 1.76 1.72; O 105: -1.26 2.41 2.66; In 23: 3.38 1.20 1.27; O 167: -0.51 3.87 -0.37", "about_this_form": ["The film doesn't go back once this defect is undone, so its changes include a lasting rearrangement."], "atoms": [{"line": "O 1s of atom 82", "is": "the most changed O within 4 Å", "neighbours_(and_how_many_O_each_metal_has)": "Ga at 1.91 Å (4 O), Ga at 1.92 Å (5 O), In at 2.18 Å (6 O)", "from_the_defect_Å": 3.41, "in_the_perfect_film": "Ga at 1.87 Å (5 O), Ga at 1.88 Å (4 O), In at 2.14 Å (6 O)", "moved_from_there_Å": 0.18, "initial-state_shift_in_r²SCAN_eV": 1.07, "of_which_the_change_from_the_perfect_film_eV": 0.46, "shift_with_the_hole_eV": {"r²SCAN": 0.92, "LAK": 0.97, "HSE06": 0.95}}, {"line": "In 3d of atom 15", "is": "the most changed metal within 4 Å", "neighbours": "O at 2.06, 2.06, 2.08 and 2.10 Å; nearest metal Ga at 3.09 Å", "from_the_defect_Å": 3.54, "in_the_perfect_film": "O at 2.09, 2.09, 2.10, 2.14 and 2.21 Å; nearest metal Ga at 2.94 Å", "moved_from_there_Å": 0.12, "initial-state_shift_in_r²SCAN_eV": 0.44, "of_which_the_change_from_the_perfect_film_eV": 0.59, "shift_with_the_hole_eV": {"r²SCAN": 0.49, "LAK": 0.47, "HSE06": 0.51}}], "other_atoms_within_4_Å": {"columns": "the atom (and its neighbours), its distance from the defect in Å, its initial-state shift in r²SCAN, and the change in that from the perfect film, in eV", "rows": ["O 75 (In3, was In2Ga) 1.81 0.06 0.05", "O 79 (In2Ga) 1.99 -0.30 0.08", "In 22 (5 O) 2.01 0.00 0.19", "In 20 (5 O) 2.18 0.24 -0.13", "In 17 (6 O) 2.52 0.83 0.47", "O 138 (In2Ga) 2.60 0.33 0.35", "O 104 (In3Ga, was In2Ga) 2.74 -0.10 0.43", "O 146 (InGa2, was In2Ga2) 3.11 0.18 -0.16", "O 96 (In2Ga) 3.19 -0.15 -0.24", "Ga 43 (4 O) 3.23 0.44 0.29", "O 133 (In2Ga) 3.25 0.25 0.02", "O 142 (InGa2) 3.32 0.23 0.07", "O 100 (In2Ga) 3.46 -0.21 0.05", "In 6 (5 O, was 6 O) 3.72 0.26 -0.04", "Ga 26 (4 O) 3.74 -0.19 -0.11", "O 105 (In2Ga2) 3.81 0.49 -0.16", "In 23 (5 O) 3.81 -0.04 -0.03", "O 167 (InGa2) 3.92 0.40 -0.09"]}, "initial-state_shifts_in_r²SCAN_of_the_cell's_107_O": {"mean_change_from_the_perfect_film_of_the_12_within_4_Å_eV": 0.07, "greatest_eV": {"here": 1.25, "at_the_same_sites_in_the_perfect_film": 0.82}, "number_over_+0.8_eV": {"here": 5, "at_the_same_sites_in_the_perfect_film": 1}}, "rough_addition_to_the_shifts_beside_the_defect_if_it_were_alone,_with_no_background_or_free_carriers,_as_a_point_charge_in_the_film's_calculated_static_permittivity_eV": 0.4, "mean_seconds_for_one_hole_on_16_vCPUs,_with_the_last_two_starting_from_r²SCAN's_orbitals": {"the start in PBEsol": 376, "r²SCAN": 536, "LAK": 703, "HSE06": 3389}, "run_times": ["r²SCAN ground state, with core levels and field gradients, in VASP, 2 runs (179 to 180 atoms): 669 to 780 s each on 16 vCPUs (AMD EPYC).", "single points with a core hole in r²SCAN, then LAK, then HSE06, in VASP, 2 runs (179 atoms): 4,811 to 5,202 s each on 16 vCPUs (AMD EPYC, Intel Xeon).", "LAK ground state, with core levels and field gradients, in VASP (179 atoms): 833 s on 16 vCPUs (Intel Xeon).", "HSE06 ground state, with core levels and field gradients, in VASP (179 atoms): 3,617 s on 16 vCPUs (AMD EPYC)."]}